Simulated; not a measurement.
{"formula": "Fe3Al", "space_group": "Fm-3m", "property": "the elastic constants, and the bulk, shear and Young's moduli, in a hybrid", "method": {"name": "small strains in a hybrid, starting from the crystal as relaxed in r²SCANh", "program": "dft", "run_in": "r²SCANh", "in_general": "The crystal is strained slightly along each independent direction, in the hybrid that relaxed it and its own magnetic order. Each cell's atoms are relaxed on a coarse k-mesh, and r²SCAN's change of stress on a fine one corrects for that, except in a magnetic or correlated insulator, or where a strain nearly closes r²SCAN's gap. The moduli are Hill's means at 0 K. The DFT code relaxes the crystal and each strained cell's atoms, and gives the stresses. Our own scripts combine them and fit the constants.", "caveats": ["Those differ slightly, which adds to the error of any difference between the runs, and can by itself fail a check."]}, "caution": "Some of these results are doubtful; see the notes after them.", "structure": {"cell": {"a": 5.832}, "sites": [["Fe", "4a", 0, 0, 0], ["Fe", "8c", 0.25, 0.25, 0.25], ["Al", "4b", 0.5, 0.5, 0.5]], "relaxed_in": "r²SCANh", "starting_structure": "a calculated one from the Materials Project"}, "values": {"bulk_modulus_in_GPa": null, "shear_modulus_in_GPa": null, "Young's_modulus_in_GPa": null}, "notes_on_the_results": {"notes": ["There are no reliable elastic constants in r²SCANh. A strained cell lies 4.9 meV per atom lower than it would if its stress were linear in the strain, so the stresses give no reliable elastic constants. That can happen where a strain lets an open shell's orbitals or spins settle into another state, or where the crystal is near an instability.", "A linear fit to the stresses all the same gives, in GPa, C₁₁ = −45.8, C₁₂ = 257, C₄₄ = 70.4 (atoms relaxed under strains of about 2%). By those the crystal would be mechanically unstable. These numbers may be far off, and don't count as results."]}, "run_times": {"this_calculation": ["r²SCAN relaxation in a fixed cell for the elastic constants, 3 runs (4 atoms, 18×18×18 k-mesh, spin-polarised): from 25 s (1 step) to 73 s (3 steps) on 16 vCPUs, summing to 2.8 min.", "r²SCANh relaxation in a fixed cell for the elastic constants, 3 runs (4 atoms, 432 k-points, spin-polarised): from 54 s (1 step) to 3.0 min (3 steps) on 16 vCPUs, summing to 6.8 min.", "r²SCAN single point for the elastic constants, 5 runs (4 atoms, spin-polarised): from 7 s (432 k-points) to 9 s (9×9×9 k-mesh) on 4 vCPUs (AMD EPYC), summing to 41 s.", "r²SCAN single point for the elastic constants (4 atoms, 18×18×18 k-mesh, spin-polarised): 18 s on 4 vCPUs (AMD EPYC).", "r²SCAN single point for the elastic constants, 2 runs (4 atoms, 18×18×18 k-mesh, spin-polarised): 45 to 64 s each on 16 vCPUs.", "r²SCANh single point for the elastic constants, 2 runs (4 atoms, 9×9×9 k-mesh, spin-polarised): 2.9 to 3.2 min each on 16 vCPUs (AMD EPYC).", "Together these used 4.7 vCPU-hours."]}}